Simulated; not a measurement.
{"formula": "Cr2.25V0.75Ge", "space_group": "Pm-3n", "property": "random alloy", "of": {"alloy": "(Cr1-xVx)3Ge", "x": 0.25}, "method": {"name": "r²SCAN on a special quasirandom cell of 64 atoms, at 0 K and without the entropy of mixing", "program": "The DFT code, and icet 4.0 for the arrangement", "known_error": "We have no test on such alloys, and in our tests on eight alloys of two metals, the mixing energy missed the measured or fitted one by 17 meV per atom on average, and by 48 in Cu–Au."}, "notes": ["In our tests on metals, r²SCAN made strong magnets' moments 14% too large on average, and gave moments to many that have no magnetic order, which can also shift a mixing energy.", "r²SCAN puts the magnetic metals Cr, Fe and Co too low in energy beside many of their compounds, so one that has been made can seem unstable, most of all where that element is among its competing phases. In our tests, the formation energies of CoSb, Co₂P, Zr₂Co, HfCo₂, FeGe, FeSi and Cr₃Si lay about 0.1 to 0.2 eV per atom above measured ones, but those of Pt's alloys with Cr or Fe (CrPt₃, FePt, FePt₃ and Fe₃Pt) lay about as far below."], "values": {"mixing_energy_meV_per_atom": -18.4, "interaction_parameter_eV_per_shared_site": -0.131, "formation_energy_eV_per_atom": -0.092, "net_spin_moment_μB_per_atom": 0.01, "mean_sizes_of_spin_moments_in_atomic_spheres_μB": {"Cr": 1.78, "V": 0.74}, "density_g_per_cm3": 7.44, "volume_Å3_per_atom": 12.71, "volume_above_vegards_law_percent": -1.5}, "structure": {"cell": {"a": 4.668}, "sites": [[{"Cr": 0.75, "V": 0.25}, "6c", 0.25, 0, 0.5], ["Ge", "2a", 0, 0, 0]], "relaxed_in": "r²SCAN", "starting_structure": "one between the relaxed Cr3Ge and V3Ge, both begun in the structure of Cr3Ge, which is a calculated one from the Materials Project"}, "ground_state": {"method": "r²SCAN", "program": "dft", "energy_above_hull_meV_per_atom": 44}, "notes_on_the_results": {"notes": ["Among measured and predicted phases the hull is of VCr2Ge (Fm-3m), Cr5Ge3 (I4/mcm) and Cr, and lies 62 meV per atom below the end members in this structure, from which the mixing energy is taken.", "The mixing energy takes the end members on the cell's own k-points, and would be −18.5 meV per atom with them on their usual meshes. In our tests on small cells of metals, the k-points left errors of up to 4 meV per atom in the mixing energy.", "The cell's spins were started in the ferromagnetic order that was found for V3Ge. Another cell, which was started in Cr3Ge's order, gave a mixing energy of −18.0 meV per atom, at x = 0.25. No other start was tried, so a lower state may exist, and a real alloy's spins may be disordered. The mixing energy is taken from each end member's own lowest state, which for Cr3Ge is antiferromagnetic.", "V3Ge has no spin on some or all of the sites of Cr, whose spins were started in both directions, which needn't be their own order.", "Of its spins, 17 of the 36 on Cr and 7 of the 12 on V ended against the net moment, and none had turned over.", "The structure is the supercell's average, in Cr3Ge's symmetry, and the atoms lie up to 0.02 Å from its sites. A learned potential took the relaxation's first steps, and DFT finished it.", "The formation energy is relative to antiferromagnetic bcc Cr, bcc V and diamond Ge."]}, "run_times": {"this_property": ["r²SCAN single point, 24 runs: from 5 s (8 atoms, 432 k-points, light settings) to 38 s (8 atoms, 864 k-points, spin-polarised) on 4 vCPUs (AMD EPYC), summing to 6.1 min.", "r²SCAN single point, 8 runs (16 atoms, spin-polarised, light settings): from 8 s (6×6×6 k-mesh) to 16 s (250 k-points) on 16 vCPUs (AMD EPYC), summing to 85 s.", "r²SCAN relaxation, 2 runs (8 atoms, 500 k-points, 6 steps): 6 to 7 s each on 4 vCPUs (AMD EPYC).", "r²SCAN relaxation, 3 runs (spin-polarised): from 15 s (8 atoms, 500 k-points, 6 steps) to 31 s (16 atoms, 180 k-points, 8 steps) on 16 vCPUs (AMD EPYC), summing to 71 s.", "r²SCAN single point with band energies (8 atoms, 864 k-points, bands at 213 k-points, spin-polarised): 23 s on 16 vCPUs (AMD EPYC).", "The learned potential PET-OMat, first guess at the structure, which DFT may not use (8 atoms): 11 s on 4 vCPUs (AMD EPYC).", "r²SCAN single point, 12 runs (8 atoms): from 8 s (500 k-points, light settings) to 63 s (500 k-points, spin-polarised, light settings) on 4 vCPUs (Intel Xeon), summing to 5.9 min.", "r²SCAN single point, 8 runs (spin-polarised): from 6 s (16 atoms, 6×6×6 k-mesh, light settings) to 14 min (64 atoms, 150 k-points) on 16 vCPUs (AMD EPYC), summing to 30 min.", "r²SCAN relaxation, 3 runs (spin-polarised): from 7 s (8 atoms, 500 k-points, 4 steps) to 9.8 min (64 atoms, 4×4×4 k-mesh, 7 steps) on 16 vCPUs (AMD EPYC), summing to 19 min.", "r²SCAN relaxation, 3 runs (8 atoms, spin-polarised): from 13 s to 16 s (both of those: 108 k-points, 5 steps) on 4 vCPUs (Intel Xeon), summing to 44 s.", "r²SCAN single point with band energies, 2 runs (8 atoms, 864 k-points, bands at 85 k-points, spin-polarised): 5 to 8 s each on 16 vCPUs (AMD EPYC).", "The learned potential PET-OMat, relaxations of the shaken end members, with the choice of their supercell, 2 runs (64 atoms): 27 to 30 s each on 4 vCPUs (AMD EPYC).", "icet and the learned potential PET-OMat, search for a special quasirandom structure, and its relaxation to start DFT from, 2 runs (64 atoms): 24 to 26 s each on 4 vCPUs (AMD EPYC).", "Together these used 15 vCPU-hours.", "Its runs, timed or not, include those on its pure end members."]}}